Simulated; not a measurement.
{"formula": "K2Rh2SnO6", "space_group": "C2/m", "property": "band gap", "method": {"name": "HSE06, without phonons or spin–orbit coupling, but for the values that name the coupling", "program": "dft", "known_error": "In our tests on 13 compounds of Ru, Rh or Os without moments, to which it gave under 2.3 eV, HSE06's gap was always wider than the measured one, by 0.35 eV on average."}, "notes": ["If this gap lies between the filled and the empty d levels of Rh, excitations within that shell can absorb light far below it.", "HSE06's band edges were sought on its k-mesh, at points where the ground state's bands lie at or near their edges, and where its own levels pointed to a narrower gap. So a place that symmetry doesn't fix is usually taken from those bands, and is only rough.", "The change that spin–orbit coupling makes to the gap is from HSE06 made self-consistent with it.", "Coordinates of k are in the reciprocal axes of the conventional cell."], "structure": {"cell": {"a": 5.402, "b": 9.442, "c": 6.389, "beta": 108.06}, "sites": [["K", "4g", 0, 0.1711, 0], ["Rh", "4h", 0, 0.3336, 0.5], ["Sn", "2c", 0, 0, 0.5], ["O", "4i", 0.275, 0, 0.3301], ["O", "8j", 0.2285, 0.169, 0.6689]], "relaxed_in": "r²SCAN", "starting_structure": "a calculated one from the Alexandria database"}, "values": {"band_gap_eV": 3.72, "gap_type": "indirect", "valence_top_at": "near k = (0.35, 0.25, −0.6)", "conduction_bottom_at": "near k = (0.28, 1, 0.25)", "least_direct_gap_eV": 3.8, "least_direct_gap_at": "near k = (0.21, 1, 0.23)", "band_gap_with_spin_orbit_eV": 3.7, "least_direct_gap_with_spin_orbit_eV": 3.77}, "ground_state": {"method": "r²SCAN", "program": "dft", "energy_above_hull_meV_per_atom": 0, "band_gap_eV": 2.14, "band_gap_with_spin_orbit_eV": 2.12, "magnetic_order": "none"}, "run_times": {"this_property": ["HSE06 single point with band energies, 2 runs (11 atoms): 7 s (3×3×3 k-mesh, bands at 4 k-points) and 25 s (80 k-points, bands at 6 k-points) on 16 vCPUs.", "HSE06+SOC single point with band energies (11 atoms, 3×3×3 k-mesh, bands at 4 k-points): 55 s on 16 vCPUs (Intel Xeon).", "Together these used 23 vCPU-minutes."]}}